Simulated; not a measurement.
{"material": "amorphous SiO₂/largely crystalline HfO₂ with an oxide layer of 50% Tc and 50% Yb", "family": "dipole layers between amorphous silica and largely crystalline hafnia", "design": {"dopant": "Tc", "codopant": "Yb", "share": 50}, "added_cations_1e14_per_cm2": {"Tc": 3.63, "Yb": 3.63}, "method": "Learned potentials made this structure. NEP89 quenched the two films, and PET-MAD relaxed them, and then, with every mass set to 25 u, melted the middle of the stack at 5000 K, held it at 3200 K for 4.5 ps, cooled it to 1400 K in 9 ps and then to 100 K, and relaxed it. r²SCAN in VASP at 420 eV (PAW, Γ point, dipole correction) then relaxed it for up to 12 steps, towards 0.12 eV/Å. Atoms tagged 0 stayed where the potentials put them, and those tagged 2 moved as one body. A threshold shift is the vacuum step of a blank, which is the same stack with a layer of HfO₂, less this stack's. The learned potential is poor for open 4f shells, so it melted Lu in place of Yb, and only the DFT relaxation tells the two apart. There Yb is trivalent, with its 4f electrons held in the core, so their levels are left out of the gap. In trials with Tc alone, no chain of bonds joined the silica to the hafnia in 8 of 11 cells. The shift of such a cell is that of two separate faces with the oxide between them, and not of a bonded gate stack. Our DFT code has no PAW file of Eu, Gd or Yb with 4f in the core, so VASP calculated these cells. The undoped ones are our DFT code's.", "check_against_measurements": "This method missed its check: for six elements, differences between mean shifts were 0.32 V off, where 0.25 was allowed and predicting no change gives 0.44. That supports a large change's direction, and not its size. The other quantities are unchecked. No measured shift was compared for Tc. No measured shift was compared for Yb.", "limits": "There is no silicon channel, gate metal or fixed charge, and the layer was put at the interface by hand. The potentials have no explicit long-range electrostatics. PET-MAD's energies favour large dipoles more than r²SCAN's do, so it probably exaggerates differences between layers. The slab's free faces can set its gap. The melt's height is fixed by an assumed volume for each oxide, which the added thickness mostly repeats.", "note": "This is one small glass. Its step scatters from glass to glass by 0.6 to 1.2 V, depending on the layer, so only the mean of many is a prediction. A state's shares are of its weight inside VASP's PAW spheres, and another division would give other shares.", "zero_of_the_shifts": "The blank only adds HfO₂ to HfO₂, which should shift nothing, yet its vacuum step lies 0.26 ± 0.05 V from that of the stack with no layer, for an unknown cause. So the zero of these shifts is unsure by about that much, and those from the blank were mostly more negative than the measured ones.", "r2SCAN": {"vacuum_step_hafnia_less_silica_eV": 0.075, "slab_gap_eV": 0.686, "highest_filled_state_shares": {"O": 0.94, "Si": 0.0, "Hf": 0.06, "Yb": 0.0, "Tc": 0.0}, "lowest_empty_state_shares": {"O": 0.36, "Si": 0.01, "Hf": 0.01, "Yb": 0.05, "Tc": 0.58}, "threshold_shift_V": -1.625, "largest_force_left_eV_per_angstrom": 0.252, "dopants": {"Tc": {"effective_coordination_number": 4.02, "oxygen_bond_angstrom": 1.723, "share_of_its_oxygens_on_Si": 0.12, "share_of_its_oxygens_on_Hf": 0.12}, "Yb": {"effective_coordination_number": 4.82, "oxygen_bond_angstrom": 2.163, "share_of_its_oxygens_on_Si": 0.11, "share_of_its_oxygens_on_Hf": 0.44}}, "Si_O_Si_bridges": 46, "oxygens_on_one_Si": 4, "O_O_bonds": 0}, "structure_from_the_learned_potentials": {"cell_angstrom": [10.5, 10.5, 31.0], "elements": "O O Si O O O O O O O Si O O O Si Si O O Si Si O O Si Si O O Si O Si Si O Si Si Si Si Si O Si Si O Si O Si O O O O O Si O O O O O O Si O O O O O O O Si O O Si O O O O O Hf O O Hf O O O O O Hf Hf Hf O Hf O O O O Hf O O O Hf O O Hf Hf O O O O O O O Hf O O O Hf Hf Hf O O O O O O O O Hf O O O Hf Hf Hf O Hf O Hf O O Hf O O O O Hf Hf Hf O O O O O Yb Tc O O O O O O O Tc O Yb O Tc O O O Yb O O O O Yb Tc O", "tags": "0101110100101101000010010111110001110000000001010000111101111101111110002112122122111122222122111122112112122111211221212211211212222112112212211111111111111111111111111111", "positions_angstrom": [[8.918, 8.432, 8.423], [3.201, 0.421, 12.152], [9.775, 1.052, 7.189], [7.71, 9.8, 10.237], [10.082, 8.386, 10.668], [5.61, 0.753, 11.048], [4.837, 8.443, 8.021], [2.941, 1.163, 15.435], [6.283, 1.078, 8.637], [0.777, 1.049, 6.602], [5.84, 8.29, 13.34], [5.702, 6.305, 5.592], [0.731, 0.298, 10.986], [4.27, 6.666, 9.882], [7.134, 6.383, 6.465], [1.66, 10.438, 12.231], [3.78, 4.45, 5.338], [2.109, 9.531, 5.477], [1.842, 8.138, 6.318], [5.511, 2.351, 7.991], [5.124, 8.789, 14.777], [2.535, 3.349, 7.291], [4.111, 5.93, 5.988], [8.827, 3.295, 10.398], [6.579, 3.515, 7.768], [1.289, 5.481, 19.005], [0.464, 1.475, 9.947], [1.622, 6.678, 10.998], [0.594, 7.728, 11.753], [8.603, 8.415, 10.004], [4.159, 5.885, 7.612], [8.142, 3.76, 7.49], [2.794, 3.078, 8.86], [5.03, 5.277, 12.647], [2.979, 5.796, 10.546], [8.619, 7.299, 13.766], [8.94, 2.442, 6.89], [2.239, 0.499, 6.175], [9.228, 8.556, 6.832], [8.087, 7.658, 6.063], [5.133, 6.892, 8.455], [8.111, 5.044, 6.465], [3.501, 2.99, 6.027], [4.367, 2.756, 9.06], [4.866, 2.257, 6.517], [6.146, 5.075, 11.452], [2.849, 6.98, 5.669], [8.68, 4.514, 11.4], [3.508, 9.333, 8.35], [3.264, 0.193, 7.456], [6.653, 6.576, 8.007], [2.259, 8.384, 7.887], [7.834, 7.073, 10.617], [10.085, 7.375, 12.998], [3.572, 5.24, 11.938], [4.4, 10.228, 11.284], [0.204, 7.961, 6.375], [2.502, 4.503, 9.655], [7.832, 2.018, 10.542], [7.89, 6.02, 13.118], [5.084, 9.053, 12.141], [0.973, 0.792, 13.47], [8.663, 4.085, 9.001], [6.928, 0.743, 10.105], [3.649, 9.73, 9.919], [10.325, 2.753, 10.666], [7.631, 5.719, 11.566], [1.903, 1.872, 9.379], [5.727, 5.01, 16.812], [9.102, 10.183, 6.58], [2.8, 1.732, 5.244], [9.939, 0.973, 8.809], [10.342, 7.929, 25.329], [3.658, 3.401, 17.158], [7.46, 8.491, 13.418], [6.841, 2.681, 25.331], [1.862, 5.207, 22.045], [1.594, 3.974, 25.703], [3.341, 1.206, 23.942], [5.198, 10.336, 22.16], [10.34, 9.18, 23.745], [3.342, 2.68, 25.329], [5.499, 1.163, 20.552], [5.301, 8.158, 18.702], [7.414, 1.608, 20.693], [8.463, 2.583, 19.4], [8.592, 1.535, 25.756], [3.341, 6.457, 23.944], [6.843, 6.456, 23.943], [8.59, 9.224, 25.703], [8.592, 5.344, 24.231], [8.685, 9.55, 21.87], [10.342, 6.458, 23.94], [1.59, 1.533, 25.754], [4.976, 4.223, 18.564], [6.865, 4.23, 19.545], [3.465, 0.382, 20.175], [10.343, 5.032, 21.438], [3.342, 7.93, 25.331], [5.091, 1.534, 25.755], [4.91, 5.287, 22.075], [7.746, 2.414, 14.578], [10.341, 1.207, 23.943], [5.256, 2.187, 18.82], [7.263, 7.243, 20.717], [5.092, 6.784, 25.755], [1.246, 0.937, 20.062], [6.841, 9.179, 23.747], [10.341, 3.931, 23.749], [0.539, 7.568, 17.416], [6.799, 8.907, 21.616], [3.486, 6.47, 20.972], [6.843, 7.929, 25.33], [3.282, 6.857, 14.606], [8.456, 5.157, 22.152], [5.087, 3.974, 25.704], [8.588, 3.976, 25.705], [9.649, 4.024, 19.987], [6.842, 1.207, 23.944], [5.126, 6.227, 19.482], [8.594, 6.783, 25.756], [5.091, 0.093, 24.23], [1.523, 10.378, 22.058], [9.969, 1.378, 19.41], [3.341, 3.93, 23.746], [3.156, 3.495, 21.705], [6.715, 5.435, 21.123], [1.59, 0.094, 24.228], [3.779, 6.943, 17.021], [5.091, 5.344, 24.231], [5.091, 9.224, 25.704], [8.59, 0.095, 24.23], [6.841, 3.929, 23.748], [2.048, 7.797, 21.781], [3.353, 9.373, 21.566], [1.59, 9.224, 25.702], [10.172, 6.882, 20.925], [7.947, 2.408, 17.389], [3.342, 9.178, 23.746], [10.342, 2.68, 25.331], [0.095, 8.681, 21.592], [1.591, 5.344, 24.231], [1.59, 6.784, 25.756], [3.295, 8.12, 19.62], [1.514, 5.217, 16.268], [8.282, 0.052, 15.837], [1.937, 0.686, 18.136], [7.552, 6.12, 16.75], [7.435, 1.497, 15.954], [1.589, 8.853, 12.414], [1.549, 2.559, 21.174], [4.173, 9.407, 17.373], [0.699, 9.424, 19.832], [9.433, 5.218, 17.504], [0.392, 2.164, 15.895], [5.74, 1.17, 16.082], [0.549, 5.85, 17.532], [4.825, 2.524, 21.728], [2.008, 9.073, 18.194], [6.738, 7.758, 17.515], [3.651, 8.151, 15.71], [5.378, 6.777, 13.204], [2.109, 3.444, 14.191], [2.182, 9.015, 15.732], [3.913, 4.82, 15.611], [3.482, 4.477, 19.988], [4.798, 7.865, 21.698], [4.979, 4.314, 13.909], [6.081, 9.648, 19.819], [3.897, 1.241, 17.494], [1.584, 1.931, 14.748], [8.721, 7.05, 15.319]]}, "structure_after_r2SCAN": {"cell_angstrom": [10.5, 10.5, 31.0], "elements": "O O Si O O O O O O O Si O O O Si Si O O Si Si O O Si Si O O Si O Si Si O Si Si Si Si Si O Si Si O Si O Si O O O O O Si O O O O O O Si O O O O O O O Si O O Si O O O O O Hf O O Hf O O O O O Hf Hf Hf O Hf O O O O Hf O O O Hf O O Hf Hf O O O O O O O Hf O O O Hf Hf Hf O O O O O O O O Hf O O O Hf Hf Hf O Hf O Hf O O Hf O O O O Hf Hf Hf O O O O O Yb Tc O O O O O O O Tc O Yb O Tc O O O Yb O O O O Yb Tc O", "tags": "0101110100101101000010010111110001110000000001010000111101111101111110002112122122111122222122111122112112122111211221212211211212222112112212211111111111111111111111111111", "positions_angstrom": [[8.918, 8.432, 8.423], [3.238, 0.427, 12.153], [9.775, 1.052, 7.189], [7.719, 9.82, 10.228], [10.092, 8.443, 10.67], [5.621, 0.775, 11.048], [4.837, 8.443, 8.021], [3.21, 1.762, 15.426], [6.283, 1.078, 8.637], [0.777, 1.049, 6.602], [5.96, 8.413, 13.357], [5.702, 6.305, 5.592], [0.723, 0.403, 11.1], [4.291, 6.67, 9.875], [7.134, 6.383, 6.465], [1.695, 10.462, 12.294], [3.78, 4.45, 5.338], [2.109, 9.531, 5.477], [1.842, 8.138, 6.318], [5.511, 2.351, 7.991], [5.408, 9.104, 14.776], [2.535, 3.349, 7.291], [4.111, 5.93, 5.988], [8.818, 3.322, 10.41], [6.579, 3.515, 7.768], [1.704, 5.858, 18.907], [0.454, 1.494, 9.969], [1.617, 6.71, 10.919], [0.624, 7.754, 11.722], [8.612, 8.437, 10.011], [4.159, 5.885, 7.612], [8.142, 3.76, 7.49], [2.794, 3.078, 8.86], [5.015, 5.427, 12.754], [2.993, 5.831, 10.554], [8.706, 7.362, 13.776], [8.94, 2.442, 6.89], [2.239, 0.499, 6.175], [9.228, 8.556, 6.832], [8.087, 7.658, 6.063], [5.133, 6.892, 8.455], [8.111, 5.044, 6.465], [3.501, 2.99, 6.027], [4.367, 2.756, 9.06], [4.866, 2.257, 6.517], [6.128, 5.197, 11.57], [2.849, 6.98, 5.669], [8.631, 4.532, 11.41], [3.508, 9.333, 8.35], [3.264, 0.193, 7.456], [6.653, 6.576, 8.007], [2.259, 8.384, 7.887], [7.852, 7.1, 10.641], [10.157, 7.373, 12.981], [3.577, 5.439, 12.004], [4.425, 10.231, 11.282], [0.204, 7.961, 6.375], [2.552, 4.494, 9.699], [7.837, 2.034, 10.539], [7.963, 6.066, 13.172], [5.142, 9.054, 12.117], [1.143, 0.712, 13.656], [8.663, 4.085, 9.001], [6.936, 0.759, 10.107], [3.669, 9.732, 9.916], [10.322, 2.8, 10.647], [7.642, 5.774, 11.631], [1.888, 1.876, 9.367], [5.996, 5.465, 16.903], [9.102, 10.183, 6.58], [2.8, 1.732, 5.244], [9.939, 0.973, 8.809], [10.829, 8.421, 25.356], [3.951, 3.878, 17.336], [7.586, 8.554, 13.33], [7.328, 3.174, 25.359], [2.338, 5.688, 22.096], [2.081, 4.467, 25.73], [3.828, 1.698, 23.969], [5.685, 10.864, 22.182], [10.827, 9.673, 23.773], [3.829, 3.172, 25.357], [5.973, 1.668, 20.557], [5.738, 8.632, 18.892], [7.87, 2.184, 20.667], [8.932, 3.113, 19.37], [9.079, 2.028, 25.783], [3.828, 6.949, 23.971], [7.33, 6.948, 23.97], [9.077, 9.717, 25.731], [9.079, 5.836, 24.258], [9.176, 10.022, 21.9], [10.83, 6.951, 23.967], [2.078, 2.026, 25.781], [5.339, 4.667, 18.684], [7.345, 4.803, 19.454], [3.931, 0.888, 20.209], [10.805, 5.462, 21.518], [3.829, 8.422, 25.358], [5.578, 2.026, 25.782], [5.423, 5.822, 22.114], [8.061, 2.789, 14.557], [10.828, 1.7, 23.97], [5.676, 2.651, 18.812], [7.699, 7.752, 20.734], [5.579, 7.276, 25.783], [1.668, 1.396, 20.092], [7.328, 9.672, 23.774], [10.828, 4.423, 23.776], [0.924, 7.942, 17.348], [7.292, 9.426, 21.661], [3.952, 6.962, 21.078], [7.33, 8.421, 25.358], [3.493, 7.336, 14.78], [8.921, 5.673, 22.175], [5.574, 4.467, 25.731], [9.075, 4.468, 25.733], [10.093, 4.534, 20.025], [7.329, 1.699, 23.971], [5.565, 6.684, 19.566], [9.081, 7.276, 25.783], [5.578, 0.586, 24.258], [1.99, 10.864, 22.083], [10.444, 1.926, 19.386], [3.828, 4.422, 23.773], [3.587, 3.963, 21.763], [7.202, 5.93, 21.127], [2.077, 0.586, 24.255], [3.966, 7.411, 17.17], [5.578, 5.836, 24.258], [5.578, 9.716, 25.731], [9.077, 0.587, 24.258], [7.328, 4.421, 23.775], [2.545, 8.303, 21.848], [3.829, 9.9, 21.619], [2.077, 9.717, 25.729], [10.712, 7.318, 20.986], [8.34, 2.891, 17.355], [3.829, 9.671, 23.774], [10.829, 3.172, 25.359], [0.58, 9.12, 21.669], [2.078, 5.837, 24.258], [2.077, 7.276, 25.783], [3.718, 8.593, 19.669], [1.884, 5.543, 16.174], [8.594, 0.476, 15.888], [2.351, 1.051, 18.177], [7.839, 6.473, 17.002], [7.782, 1.936, 15.972], [1.632, 8.868, 12.37], [2.0, 3.031, 21.192], [4.582, 9.794, 17.392], [1.1, 9.892, 19.9], [9.854, 5.585, 17.491], [0.565, 2.357, 15.92], [6.088, 1.63, 16.149], [0.957, 6.22, 17.456], [5.302, 3.09, 21.66], [2.349, 9.438, 18.278], [7.03, 8.195, 17.575], [3.976, 8.607, 15.849], [5.454, 6.891, 13.383], [1.86, 3.518, 13.848], [2.577, 9.579, 15.804], [4.185, 5.275, 15.799], [3.876, 5.004, 20.077], [5.284, 8.415, 21.644], [4.887, 4.477, 14.024], [6.595, 10.18, 19.859], [4.252, 1.723, 17.516], [1.691, 2.105, 14.72], [8.817, 7.213, 15.342]]}, "run_times": ["melt and quench of 2 cells with the learned potential PET-MAD, 64 runs (172 atoms): 3,918 to 6,129 s each on 4 vCPUs (AMD EPYC).", "r²SCAN relaxation in VASP, 125 runs (172 atoms): 1,512 to 23,569 s each on 16 vCPUs (AMD EPYC, Intel Xeon).", "HSE06 single point in VASP, 4 runs (172 atoms): 1,584 to 2,868 s each on 16 vCPUs (AMD EPYC).", "r²SCAN relaxation in VASP, with no result as it passed its time limit, 2 runs: 24,004 s each on 16 vCPUs (AMD EPYC)."]}